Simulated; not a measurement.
{"formula": "PdPt2Te6", "space_group": "P-31m", "property": "band gap", "method": {"name": "HSE06, without phonons or spin–orbit coupling, but for the values that name the coupling", "program": "dft", "known_error": "In our tests HSE06 closed several narrow gaps, of up to 0.3 eV, and an optical one of 0.75 eV. A zero can also be false where the real crystal has a lower symmetry."}, "notes": ["The calculation keeps the crystal's symmetry, so it could miss a gap that needs orbitals or charges to order, or atoms to pair."], "structure": {"cell": {"a": 7.01, "c": 5.254}, "sites": [["Pd", "1a", 0, 0, 0], ["Pt", "2c", "1/3", "2/3", 0], ["Te", "6k", 0.3359, 0, 0.2595]], "relaxed_in": "r²SCAN+rVV10", "starting_structure": "a calculated one from the Alexandria database"}, "values": {"band_gap_eV": 0.0, "band_gap_with_spin_orbit_eV": 0.0}, "ground_state": {"method": "r²SCAN+rVV10", "program": "dft", "energy_above_hull_meV_per_atom": 0, "band_gap_eV": 0.0, "band_gap_with_spin_orbit_eV": 0.0, "magnetic_order": "none"}, "notes_on_the_results": {"notes": ["When HSE06 is made self-consistent with spin–orbit coupling, there is still no gap."]}, "run_times": {"this_property": ["HSE06 single point with band energies (9 atoms, 80 k-points, bands at 7 k-points): 36 s on 16 vCPUs (AMD EPYC).", "HSE06 single point (9 atoms, 80 k-points): 17 s on 16 vCPUs (AMD EPYC).", "r²SCAN+SOC single point with band energies (9 atoms, 175 k-points, with a search for the band edges over many further k-points): 28 s on 16 vCPUs (AMD EPYC).", "HSE06+SOC single point with band energies (9 atoms, 80 k-points, bands at 1 k-point): 1.9 min on 32 vCPUs (AMD EPYC).", "r²SCAN single point, 2 runs (9 atoms): 7 s (80 k-points) and 21 s (490 k-points) on 4 vCPUs (AMD EPYC).", "r²SCAN single point with band energies (9 atoms, 288 k-points, bands at 157 k-points): 12 s on 16 vCPUs (AMD EPYC).", "Together these used 87 vCPU-minutes."]}}